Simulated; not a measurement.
{"formula": "SrThBr6", "space_group": "Pmma", "property": "Seebeck coefficient against doping and temperature", "of": {"carriers": "holes"}, "method": {"name": "Boltzmann equation at a constant relaxation time, on r²SCAN's bands with spin–orbit coupling and without rVV10", "program": "The DFT code and BoltzTraP2 26.3.1", "known_error": "In our only tests with gaps over 1 eV in r²SCAN, on three oxides and TiCoSb, whose gaps reach 2.2 eV, it fell short of all 14 measured coefficients, typically by a third. Our checks add no k-points between the lines that a note describes, so a value can occasionally be off by several times what they show, above all where many bands cross near an edge, as in a supercell."}, "notes": ["Each mass is that of one parabolic band with as many holes and the same conductivity or Seebeck coefficient.", "The values without an axis are for grains of all orientations side by side.", "While one sign of carrier conducts, the coefficient depends on how the relaxation time changes with energy, and not on its length. The second set of values has scattering in proportion to the density of states, which in doped crystals missed measurements by more, nearly always falling short, and sometimes had the wrong sign.", "The highest power factor is sought among the dopings of 10¹⁷ to 10²¹ per cm³ that give the coefficient the carriers' own sign, and leave the Fermi level within 0.5 eV of the gap.", "Doping only moves the Fermi level in the static crystal's bands, which is crude at 10²¹ per cm³. Phonon drag and polarons are left out, and whether the crystal can be so doped or so heated isn't calculated.", "The remaining notes are on the crystal's structure and ground state.", "The gap of a halide in r²SCAN+rVV10 is typically 25 to 35% too narrow, by our tests.", "With spin–orbit coupling a gap in r²SCAN+rVV10 is usually too narrow, so it needn't be nearer the real one than the gap without."], "values": {"net_doping_per_cm3": [1e+18, 1e+19, 1e+20, 1e+21], "seebeck_coefficient_microvolt_per_K": {"300 K": [558, 362, 183, 61], "600 K": [671, 473, 280, 115], "900 K": [730, 532, 336, 154]}, "seebeck_coefficient_with_scattering_by_density_of_states_microvolt_per_K": {"300 K": [478, 282, 106, 8], "600 K": [590, 392, 201, 50], "900 K": [656, 458, 262, 89]}, "seebeck_coefficient_by_axis_microvolt_per_K": {"a": {"300 K": [552, 356, 176, 29], "600 K": [644, 446, 251, 67], "900 K": [692, 494, 296, 107]}, "b": {"300 K": [612, 416, 233, 101], "600 K": [730, 532, 337, 158], "900 K": [776, 578, 381, 188]}, "c": {"300 K": [525, 328, 145, 31], "600 K": [627, 429, 236, 80], "900 K": [693, 495, 300, 128]}}, "conductivity_over_relaxation_time_1e18_per_ohm_m_s": {"300 K": [0.014, 0.14, 1.2, 7.1], "600 K": [0.0086, 0.086, 0.82, 5.9], "900 K": [0.0062, 0.062, 0.6, 4.9]}, "conductivity_over_relaxation_time_by_axis_1e18_per_ohm_m_s": {"a": {"300 K": [0.021, 0.21, 1.8, 8.9], "600 K": [0.012, 0.12, 1.1, 6.3], "900 K": [0.0072, 0.072, 0.69, 4.7]}, "b": {"300 K": [0.009, 0.09, 0.91, 9.4], "600 K": [0.009, 0.09, 0.9, 8.9], "900 K": [0.0084, 0.084, 0.83, 8.0]}, "c": {"300 K": [0.011, 0.11, 0.86, 2.9], "600 K": [0.0051, 0.051, 0.46, 2.4], "900 K": [0.003, 0.03, 0.29, 1.9]}}, "fermi_level_below_the_valence_band_top_eV": {"300 K": [-0.1, -0.04, 0.02, 0.14], "600 K": [-0.28, -0.16, -0.04, 0.12], "900 K": [-0.49, -0.31, -0.13, 0.08]}, "conductivity_mass_in_electron_masses": {"300 K": [2.0, 2.1, 2.4, 4.0], "600 K": [3.3, 3.3, 3.5, 4.8], "900 K": [4.5, 4.6, 4.7, 5.8]}, "seebeck_mass_in_electron_masses": {"300 K": [1.6, 1.7, 1.8, 2.1], "600 K": [2.0, 2.0, 2.0, 2.1], "900 K": [2.1, 2.1, 2.1, 2.1]}, "highest_power_factor_over_relaxation_time_1e10_W_per_m_K2_s": {"300 K": 4.2, "600 K": 8.7, "900 K": 12}, "doping_at_that_power_factor_per_cm3": {"300 K": 2e+20, "600 K": 4e+20, "900 K": 7e+20}, "seebeck_coefficient_at_that_power_factor_microvolt_per_K": {"300 K": 146, "600 K": 167, "900 K": 176}, "gap_of_these_bands_eV": 2.69}, "structure": {"cell": {"a": 9.215, "b": 4.387, "c": 11.785}, "sites": [["Sr", "2e", 0.25, 0, 0.2379], ["Th", "2f", 0.25, 0.5, 0.7657], ["Br", "2e", 0.25, 0, 0.592], ["Br", "2f", 0.25, 0.5, 0.0487], ["Br", "4i", 0.0672, 0, 0.8638], ["Br", "4j", 0.0491, 0.5, 0.3483]], "relaxed_in": "r²SCAN+rVV10", "starting_structure": "a calculated one from the Materials Project"}, "ground_state": {"method": "r²SCAN+rVV10", "program": "dft", "energy_above_hull_meV_per_atom": 32, "magnetic_order": "none"}, "notes_on_the_results": {"notes": ["The bands have a gap of 2.69 eV, against a gap of 2.85 eV without spin–orbit coupling. r²SCAN puts empty f bands too low and filled ones too high, so these results would be unreliable if the narrow f bands of Th lay near a band edge, which this calculation doesn't tell.", "Within 0.3 eV of their top, the valence bands have maxima at Γ (one valley), at Γ (one valley, 0.14 eV lower), at the zone-boundary point k = (0, 0, 0.5) (one valley, 0.14 eV lower), at a point near k = (0, 0, 0.17) (2 valleys, 0.24 eV lower) and further off at other points. Here k is in the reciprocal axes of the conventional cell. Valleys with a barrier of under 15 meV between them count as one. Where two bands cross, the interpolation can make the crossing look like a valley.", "The sums count the calculated bands' states within 1.2 eV of the band edges, with BoltzTraP2's limit on the Fermi function's argument (fd._FD_XMAX) set to 60. For the second set, our script finds the mean squared velocity at each energy in bins of 0.005 meV, on up to eight randomly shifted k-meshes.", "BoltzTraP2 interpolated the bands from 207 k-points that symmetry leaves distinct, and misses further points near the edges by about 1 meV. The crystal's lattice planes lie up to 11.8 Å apart, so each k-point near a band edge was put on a line of 16 across the zone, at right angles to those planes. As a check, the sums were repeated with lines of half as many, and with a Fourier series that is smoother from one line to the next, each time with other random shifts. That changes the given tables of Seebeck coefficients and conductivities by 2% or less, with a coefficient's size taken as at least 86 μV/K and at most 500."]}, "run_times": {"this_property": ["r²SCAN single point, 2 runs (16 atoms): 13 s (24 k-points) and 20 s (84 k-points) on 4 vCPUs (AMD EPYC).", "r²SCAN single point with band energies (16 atoms, 24 k-points, bands at 55 k-points): 13 s on 16 vCPUs (AMD EPYC).", "r²SCAN single point with band energies (16 atoms, 24 k-points, bands at 14 k-points): 16 s on 4 vCPUs (AMD EPYC).", "r²SCAN+SOC single point with band energies, 2 runs (16 atoms, 24 k-points): 37 s (bands at 24 k-points) and 68 s (bands at 52 k-points) on 16 vCPUs (Intel Xeon).", "r²SCAN+SOC single point with band energies (16 atoms, 24 k-points, bands at 177 k-points): 7.2 min on 16 vCPUs (Intel Xeon).", "BoltzTraP2, band interpolation and Boltzmann transport, 3 runs (16 atoms, 26 bands): from 9 s (115 irreducible k-points) to 21 s (207 irreducible k-points) on 4 vCPUs (AMD EPYC), summing to 42 s.", "BoltzTraP2, band interpolation and search for valleys (16 atoms, 26 bands, 36 irreducible k-points): 2 s on 4 vCPUs (AMD EPYC).", "Together these used 2.5 vCPU-hours."]}}